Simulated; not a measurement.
{"series": "O₂_S in monolayer MoS₂", "what_changes": "the biaxial strain", "about": "These values are gathered from the members' own records, and the series may have further members that aren't given here. A pair of members is compared in the methods that have both. The methods disagree on it if two put it in opposite orders, each by more than any stated margin, and it's otherwise too close to tell if one is within that margin. Signs are counted likewise. A percentage is null where the mean size is within the margin. Agreement between methods doesn't show that they're right.", "quantities": [{"quantity": "the neutral defect's formation energy, with every element from its own phase, in eV", "methods_and_checks": ["Plane-wave DFT, of single defects or pairs in free-standing monolayers, in cells of 72 to 252 sites at Γ, with no spin–orbit coupling. Each charge's lowest shape and spin was searched for, and charged cells are corrected to a lone defect. HSE06, r²SCAN+rVV10 and rev-vdW-DF2 are relaxed on their own lattices. The screened hybrid, whose exact exchange follows the sheet's screening, is a single point on HSE06's structure. X_Y is X on a site of Y, v a vacancy, ad an adatom and i an interstitial. The levels missed their lab check, by about 15% of the gap against 12 that were measured on substrates, and ordered those no better than chance. HSE06's type of doping was right in 24 of 26 cases. No formation energy was checked against a measurement."], "members": [{"member": "-2%", "HSE06": -1.58, "r²SCAN+rVV10": -2.15, "rev-vdW-DF2": -2.14}, {"member": "0%", "HSE06": -1.34, "r²SCAN+rVV10": -1.89, "rev-vdW-DF2": -1.92}, {"member": "+2%", "HSE06": -1.11, "r²SCAN+rVV10": -1.66, "rev-vdW-DF2": -1.72}, {"member": "+4%", "HSE06": -0.91, "r²SCAN+rVV10": -1.45, "rev-vdW-DF2": -1.54}], "agreement": {"margin": 0.1, "all methods": {"on_each_member's_sign": {"agree": 4, "disagree": 0}, "on_each_pair's_order": {"agree": 6, "disagree": 0}}, "r²SCAN+rVV10 against HSE06": {"on_each_member's_sign": {"agree": 4, "disagree": 0}, "on_each_pair's_order": {"agree": 6, "disagree": 0}, "mean_difference": -0.552, "mean_absolute_difference_as_percent_of_the_mean_size": 44.7, "mean_absolute_difference_in_changes_between_members_as_percent_of_their_mean_size": 4.0}, "rev-vdW-DF2 against HSE06": {"on_each_member's_sign": {"agree": 4, "disagree": 0}, "on_each_pair's_order": {"agree": 6, "disagree": 0}, "mean_difference": -0.595, "mean_absolute_difference_as_percent_of_the_mean_size": 48.2, "mean_absolute_difference_in_changes_between_members_as_percent_of_their_mean_size": 10.7}}}]}